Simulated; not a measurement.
{"subject": "Diffusion of one Nb adatom on Cu(111)", "series": ["Adatoms on Cu(111), in which the adatom changes", "Nb adatoms on metals' close-packed faces, in which the substrate's metal changes"], "substrate": "The cell has Cu₆₄ and one adatom, in 10.07 × 10.07 Å at 60°, and is 21.7 Å high. It was cut from the fcc crystal (a = 3.561 Å in r²SCAN+rVV10), with close-packed rows along x, and its lowest 32 atoms are held. The clean slab was relaxed in each semilocal method, also from one random shake, which found nothing lower by over 0.02 eV. No other reconstruction was tried, whatever the real face does.", "method": {"r²SCAN+rVV10": "Plane-wave PAW in the DFT code, with a cutoff of 450 eV (the middle of a smooth one), 3 × 3 k-points centred on Γ, Gaussian smearing of 0.15 eV extrapolated to zero, and a dipole correction. Spin is collinear, with a free moment. Each site and saddle is converged to 0.03 eV/Å on DFT's own forces, and each saddle's DFT curvature along its path is negative or nearly zero, unless a doubt says otherwise. Forces had an SCF tolerance of 1e-6 eV an atom, which is looser than the default. Each energy had the default, and the program's search for lower electronic states.", "PBEsol": "Converged in the same way at its own lattice constant (+0.1%), with a cutoff of 420 eV. Its points began at r²SCAN+rVV10's, and it had no search of its own for other sites or paths.", "RPBE": "Converged in the same way at its own lattice constant (+3.2%), with a cutoff of 420 eV. r²SCAN+rVV10's points didn't give its barriers, so it had a search of its own, from those paths.", "search": "The learned potential PET-MAD-S v1.6.0 and then PET-OMat-S v1.0.0, corrected to this case's 25 r²SCAN+rVV10 points, proposed the structures. From 6 unlike places it found 2 sites and traced 3 paths between sites, and 6 exchanges with one surface atom, of which DFT followed the lowest if it came within about 0.6 eV of the hops. Every energy here is DFT's, but which sites a saddle joins, and the stability of each point in other directions, rest on that corrected potential. An exchange that DFT didn't follow can still end far below the adatom's lowest site.", "left_out": "The energies have no zero-point or thermal part, and no spin–orbit coupling. The cell is neutral, and the surface has no defects but those named."}, "known_errors": ["Against 87 measured barriers on flat faces, mostly of metals, r²SCAN+rVV10's median error is 26% (0.08 eV), more often too high than too low, which misses our mark of 20%. Between cases that share an adatom or a substrate and differ by over 0.1 eV, it has the right order in 169 of 186 pairs, with a mean error of 47% of the mean difference. The measurements have errors too, and those of different laboratories sometimes differ severalfold. On the 67 that all three have, the median errors are 25% in r²SCAN+rVV10, 26% in PBEsol and 19% in RPBE.", "Against 26 measured adsorption energies of metal atoms, nearly all on metals, r²SCAN+rVV10's median error is 26% (0.53 eV; always guessing the measured median gives 15%), and it binds too strongly in 21. That misses our mark of 10%.", "A harder search from other starts, begun on another potential, was made for 24 random cases of this sort. It changed none of 31 barriers by over 0.03 eV, and 2 more had a value in only one of the searches. Rearranged structures are only met by chance, and it met one over 0.1 eV below the usual search's lowest in 1 of those cases. In one its lowest site was 1.6 eV (20%) higher.", "In 15 random cases on flat metals, two more layers with a finer k-mesh and more vacuum changed barriers by a mean of 0.01 eV (2% of their mean size) and at most 0.03 eV, and adsorption energies by a mean of 0.04 eV (1% or less of their mean size) and at most 0.14 eV. In 1 case the larger cell gave no barrier. In one more the two cells' lowest sites were unlike structures, 2.8 eV apart.", "In 11 random cases on flat metals, a wider cell changed barriers by a mean of 0.01 eV (3% of their mean size) and at most 0.07 eV, and adsorption energies by a mean of 0.04 eV (1% of their mean size) and at most 0.11 eV. In one more the two cells' lowest sites were unlike structures, 1.1 eV apart."], "meanings": "An adsorption energy is from the clean slab and the free atom, and is negative where the atom binds. A barrier for hopping is the highest saddle on the lowest route that was found from the adatom's lowest site to a copy of it, less that site's energy. A structure counts as rearranged, and not as a site, if an atom of the slab has left its place, or if the adatom lies over 2 Å below where it would touch the slab from above (by covalent radii).", "energies_eV": {"barrier for hopping, in the easiest direction": {"r²SCAN+rVV10": 0.021, "PBEsol": 0.009, "RPBE": 0.014}, "adsorption energy": {"r²SCAN+rVV10": -3.423, "PBEsol": -3.953, "RPBE": -2.963}}, "agreement_between_methods": ["The barrier for hopping spans 0.012 eV among these 3 methods, or 82% of their mean size.", "The adsorption energy spans 0.990 eV among these 3 methods, or 29% of their mean size.", "They agree on the sign of each energy that more than one of them gives."], "rates_per_second": {"about": "At 25, 100, 250 and 400 °C, for crossing one copy of that saddle from the site that its barrier counts from, by transition-state theory with no tunnelling or recrossing. Every method takes r²SCAN+rVV10's prefactors, which treat the adatom alone, on a held slab, as a quantum harmonic oscillator. The prefactors haven't been checked against measurements, and an error of 0.1 eV in a barrier changes a rate 49-fold at 25 °C and 5.6-fold at 400 °C.", "hopping, in the easiest direction": {"prefactor": "1.4e12, 1.4e12, 1.4e12, 1.4e12 (from vibrations of 1.5, 2.3 and 4.7 THz at the site, and 2.4 and 4.6 THz across the saddle)", "note": "The barrier is under 3 kT from 25 °C in r²SCAN+rVV10, PBEsol and RPBE. The motion is then no longer by separate hops, and the rate is only a scale.", "r²SCAN+rVV10": "6.3e11, 7.4e11, 8.9e11, 9.9e11", "PBEsol": "1.0e12, 1.1e12, 1.2e12, 1.2e12", "RPBE": "8.3e11, 9.2e11, 1.0e12, 1.1e12", "fastest_over_slowest": "1.6, 1.5, 1.3, 1.2"}}, "routes_in_r²SCAN+rVV10": {"barrier for hopping, in the easiest direction": "Routes of this height span the whole plane. On the corrected potential one of them has 4 moves, of 0.4, 0.9, 0.5 and 0.9 Å, and advances by (-1.3, -2.2) Å."}, "sites_and_saddles_in_r²SCAN+rVV10": {"lowest site": {"place": "0.3 Å from an fcc hollow (above no atom of the second layer)", "nearest_neighbours_A": "2 Cu at 2.49, 1 Cu at 2.60", "height_over_the_clean_slab's_outermost_atom_A": 1.97, "most_displaced_atom_of_the_slab": "Cu, by 0.11 Å", "adatom's_Bader_charge_e": 0.65, "adatom's_Hirshfeld_moment_muB": 2.87, "cell's_moment_muB": 3.63, "change_in_the_work_function_eV": -1.06, "atoms_around_the_adatom_A": "Nb 0.00 0.00 0.00; Cu 1.09 -0.91 -2.04; Cu -0.24 1.40 -2.04; Cu -1.49 -0.86 -1.95; Cu 2.24 1.30 -1.87; Cu -0.23 -3.02 -1.91; Cu -2.73 1.31 -1.91; Cu 1.03 3.51 -1.96; Cu 3.56 -0.86 -1.96; Cu 1.03 0.60 -4.02"}, "saddle of the hop": {"energy_over_the_lowest_site_eV": 0.021, "place": "a bridge", "nearest_neighbours_A": "2 Cu at 2.46, 1 Cu at 2.73, 1 Cu at 2.91", "height_over_the_clean_slab's_outermost_atom_A": 1.95, "most_displaced_atom_of_the_slab": "Cu, by 0.14 Å", "adatom's_Bader_charge_e": 0.64, "adatom's_Hirshfeld_moment_muB": 2.87, "cell's_moment_muB": 3.67, "change_in_the_work_function_eV": -1.06, "adatom's_rough_share_of_the_motion_along_the_path": 0.94, "atoms_around_the_adatom_A": "Nb 0.00 0.00 0.00; Cu 0.55 -1.25 -2.05; Cu -0.81 1.11 -2.04; Cu 1.73 1.00 -1.87; Cu -1.95 -1.12 -1.85; Cu 3.02 -1.16 -1.91; Cu 0.50 3.20 -1.91; Cu -0.76 -3.35 -1.92; Cu -3.28 1.02 -1.92; Cu 0.50 0.29 -4.00"}}, "in_the_other_searches": {"RPBE": {"lowest site": {"place": "a bridge", "nearest_neighbours_A": "2 Cu at 2.50, 1 Cu at 2.81, 1 Cu at 2.89", "size_of_the_adatom's_moment_muB": 2.8}, "saddle of the easiest hop": {"place": "an hcp hollow (above an atom of the second layer)", "nearest_neighbours_A": "1 Cu at 2.53, 1 Cu at 2.55, 1 Cu at 2.57", "size_of_the_adatom's_moment_muB": 2.83}}}, "clean_surface": {"work_function_eV": {"r²SCAN+rVV10": 4.93, "PBEsol": 4.93, "RPBE": 4.6}, "top_layer's_d_band_centre_from_the_Fermi_level_eV": {"r²SCAN+rVV10": {"Cu": -2.63}}}, "free_atom": {"moment_muB": {"r²SCAN+rVV10": 5.0, "PBEsol": 5.0, "RPBE": 5.0}, "has_fractional_occupations_in": ["PBEsol"]}, "run_times": ["r²SCAN+rVV10 relaxation of a bulk metal in the DFT code (1 atoms): 8 s on 8 vCPUs (AMD EPYC).", "r²SCAN+rVV10 relaxation of a clean slab (64 atoms): 268 s on 16 vCPUs (AMD EPYC).", "search for sites and paths on the learned potential PET-MAD-S v1.6.0 (65 atoms): 203 s on 8 vCPUs (Intel Xeon).", "r²SCAN+rVV10 single points that steer the search in the DFT code, 4 runs (65 atoms): 160 to 361 s each on 16 vCPUs (AMD EPYC 9755, Intel Xeon, Intel Xeon 6975P-C).", "search for sites and paths on the learned potential PET-OMat-S v1.0.0, corrected to the DFT points so far, 8 runs (65 atoms): 67 to 254 s each on 8 vCPUs (AMD EPYC, Intel Xeon).", "r²SCAN+rVV10 points that settle a minimum, and its search for lower states, in the DFT code, 2 runs (65 atoms): 363 to 634 s each on 16 vCPUs (AMD EPYC, Intel Xeon).", "r²SCAN+rVV10 points that settle a saddle, and its search for lower states, in the DFT code, 4 runs (65 atoms): 603 to 1,407 s each on 16 vCPUs (AMD EPYC, Intel Xeon).", "r²SCAN+rVV10 single point of a clean slab, with the search for lower states, in the DFT code (64 atoms): 239 s on 16 vCPUs (AMD EPYC).", "r²SCAN+rVV10 states of a free atom in the DFT code (1 atoms): 89 s on 8 vCPUs (AMD EPYC).", "r²SCAN+rVV10 single points for the adatom's vibrations in the DFT code, 2 runs (65 atoms): 702 to 1,452 s each on 16 vCPUs (AMD EPYC 9755).", "PBEsol relaxation of a bulk metal in the DFT code (1 atoms): 7 s on 8 vCPUs (AMD EPYC).", "PBEsol relaxation of a clean slab, 2 runs (64 atoms): 11 to 136 s each on 16 vCPUs (AMD EPYC).", "PBEsol single point of a clean slab, with the search for lower states, in the DFT code (64 atoms): 141 s on 16 vCPUs (AMD EPYC).", "PBEsol states of a free atom in the DFT code (1 atoms): 28 s on 8 vCPUs (AMD EPYC).", "PBEsol points that settle a minimum, and its search for lower states, in the DFT code, 2 runs (65 atoms): 250 to 329 s each on 16 vCPUs (AMD EPYC, Intel Xeon).", "PBEsol points that settle a saddle, and its search for lower states, in the DFT code (65 atoms): 312 s on 16 vCPUs (AMD EPYC).", "RPBE relaxation of a bulk metal in the DFT code (1 atoms): 6 s on 8 vCPUs (AMD EPYC).", "RPBE relaxation of a clean slab, 2 runs (64 atoms): 14 to 157 s each on 16 vCPUs (AMD EPYC).", "RPBE single point of a clean slab, with the search for lower states, in the DFT code (64 atoms): 157 s on 16 vCPUs (AMD EPYC).", "RPBE states of a free atom in the DFT code (1 atoms): 17 s on 8 vCPUs (AMD EPYC).", "RPBE points that settle a minimum, and its search for lower states, in the DFT code, 3 runs (65 atoms): 205 to 702 s each on 16 vCPUs (AMD EPYC, Intel Xeon).", "RPBE points that settle a saddle, and its search for lower states, in the DFT code, 2 runs (65 atoms): 605 to 660 s each on 16 vCPUs (Intel Xeon).", "RPBE single points that steer the search in the DFT code, 2 runs (65 atoms): 79 s each on 16 vCPUs (AMD EPYC, Intel Xeon)."]}